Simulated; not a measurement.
{"formula": "Mg5SeS4", "space_group": "I4/mmm", "property": "point defect", "of": {"defect": "Se vacancy"}, "method": {"name": "DD-RSH-CAM supercell at one k-point, with the atoms held where r²SCAN left them after a search in PBEsol, and corrected for its size", "program": "VASP 6.6.1, with our DFT code for the band gap and the permittivities, and pydefect 0.10.1 for the correction", "known_error": "Seven anion vacancies' levels were 0.2 eV from measured ones on average."}, "notes": ["Charges from +2 to 0 were calculated, in a supercell of 90 atoms whose images lie 11.2 Å apart. There, at one mean-value k-point, away from Γ, VASP relaxed seven defect structures with PBEsol, and then, with r²SCAN, the best at each charge that the defect held. A relaxation stops, often at its first step in the second functional, once it is predicted to gain under 4 meV more in the first or 8 meV in the second, and that gain is counted. One that runs out of steps may have up to 50 meV left. The size correction (after Kumagai and Oba) uses a static permittivity of 15.5 to 15.9 by axis.", "The remaining notes are on the crystal's structure and ground state.", "The gap in r²SCAN is typically 20 to 30% too narrow, by our tests."], "caution": "Some of these results are doubtful; see the notes after them.", "structure": {"cell": {"a": 3.722, "c": 26.274}, "sites": [["Mg", "2a", 0, 0, 0], ["Mg", "4e", 0, 0, 0.2003], ["Mg", "4e", 0, 0, 0.3964], ["Se", "2b", 0, 0, 0.5], ["S", "4e", 0, 0, 0.1018], ["S", "4e", 0, 0, 0.2989]], "relaxed_in": "r²SCAN", "starting_structure": "a calculated one from the Alexandria database"}, "values": {"host_band_gap_eV": 4.11, "stable_charges": [2, 1, 0], "further_charges_may_be_stable": true, "transition_levels": [{"charges": "+2/+1", "above_valence_band_eV": 2.28, "below_conduction_band_eV": 1.83}, {"charges": "+1/0", "above_valence_band_eV": 2.61, "below_conduction_band_eV": 1.5}]}, "ground_state": {"method": "r²SCAN", "program": "our DFT code", "energy_above_hull_meV_per_atom": 13, "magnetic_order": "none"}, "notes_on_the_results": {"notes": ["VASP then ran DD-RSH-CAM on three of the defect's structures and on the perfect cell, with the atoms held. Those are the states that were stable in r²SCAN or might become so, and the hybrid hasn't tested any other charge. The valence-band top is the perfect cell's highest level, moved by r²SCAN's step from its k-point to the true top, and the gap of 4.1 eV is DD-RSH-CAM's by our DFT code. DD-RSH-CAM's share of exact exchange falls from 100% at short range to 20% at long range, which is the inverse of the crystal's electronic permittivity, and is half way between at 0.4 Å.", "As the Fermi level rises through the gap, the defect's charge goes from +2 to +1, then 0. (+2/+1) lies 2.28 eV above the valence-band top and 1.83 eV below the conduction-band bottom. (+1/0) lies 2.61 eV above the valence-band top and 1.50 eV below the conduction-band bottom. No negative state was found to be stable in the gap.", "Counting from the valence-band top, the study from r²SCAN's energies, in HSE06's gap of 3.5 eV, has (+2/+1) at 1.93 eV; (+1/0) at 2.34 eV. That puts (+2/+1) 1.59 eV and (+1/0) 1.17 eV below HSE06's conduction-band bottom.", "At a charge of +2, its 6 nearest Mg (at first 2.63 to 2.72 Å away) move about 0.2 Å outwards. At a charge of +1, with one unpaired electron, its 6 nearest Mg (at first 2.63 to 2.72 Å away) move about 0.05 Å outwards. At a charge of 0, its 6 nearest Mg (at first 2.63 to 2.72 Å away) move about 0.15 Å inwards.", "No run was made at a negative charge, since the search stops where PBEsol shows no level of the defect's own for more electrons, so such a state isn't ruled out.", "The study in r²SCAN has these doubts, which the hybrid hasn't tested. With the Fermi level at the valence-band top, S on Se's site and a distant vacancy of S together cost 0.6 eV less, so there this vacancy may turn into such a pair."]}, "run_times": {"this_property": ["Our DFT code, r²SCAN DFPT permittivity and Born charges with their ground state (10 atoms, 49 k-points, further k-points of its own for the field's response): 30 s on 4 vCPUs (AMD EPYC).", "Our DFT code, RPA@r²SCAN dielectric matrix at one q-point with its ground state (10 atoms, 9 k-points, 759 empty bands, 150 eV screening cutoff): 18 s on 16 vCPUs (AMD EPYC).", "Our DFT code, DD-RSH-CAM single point (10 atoms, 25 k-points): 15 s on 16 vCPUs (AMD EPYC).", "Our DFT code, DD-RSH-CAM's screened stand-in single point with band energies (10 atoms, 25 k-points, bands at 4 k-points): 30 s on 16 vCPUs (AMD EPYC).", "Our DFT code, r²SCAN single point (10 atoms, 49 k-points): 6 s on 4 vCPUs (AMD EPYC).", "Our DFT code, HSE06 single point with band energies (10 atoms, 25 k-points, bands at 4 k-points): 22 s on 16 vCPUs (AMD EPYC).", "Our DFT code, r²SCAN single point with band energies (10 atoms, 144 k-points, bands at 4 k-points): 6 s on 4 vCPUs (AMD EPYC).", "Our DFT code, r²SCAN DFPT Γ-point phonons, permittivity and Born charges with their ground state (10 atoms, 49 k-points, further k-points of its own for the field's response): 23 s on 16 vCPUs (Intel Xeon).", "pydefect, finite-size charge corrections, 8 runs: 2 to 3 s each on 4 vCPUs, summing to 17 s.", "Its runs, timed or not, include those on the perfect crystal, and the semilocal search for the defect's structures."]}}